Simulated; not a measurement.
{"formula": "ThNF", "space_group": "R-3m", "property": "band gap", "method": {"name": "HSE06, without phonons or spin–orbit coupling, but for the values that name the coupling", "program": "dft", "known_error": "In our tests on 150 semiconductors to which it gave 1 to 4 eV, HSE06 missed the measured gap by 0.3 eV on average, and was up to about 1 eV too narrow in ionic ones."}, "notes": ["HSE06's band edges were sought on its k-mesh, at points where the ground state's bands lie at or near their edges, and where its own levels pointed to a narrower gap. So a place that symmetry doesn't fix is usually taken from those bands, and is only rough.", "The change that spin–orbit coupling makes to the gap is from HSE06 made self-consistent with it.", "Coordinates of k are in the reciprocal axes of the conventional cell."], "values": {"band_gap_eV": 3.29, "gap_type": "direct", "valence_top_at": "near k = (0.33, 0.33, 0)", "conduction_bottom_at": "near k = (0.33, 0.33, 0)", "least_direct_gap_eV": 3.29, "band_gap_with_spin_orbit_eV": 3.26, "least_direct_gap_with_spin_orbit_eV": 3.26}, "measured": ["Measured: band gap 3.0 eV (approximate experimental value)."], "structure": {"cell": {"a": 4.008, "c": 20.323}, "sites": [["Th", "6c", 0, 0, 0.2387], ["N", "6c", 0, 0, 0.1223], ["F", "6c", 0, 0, 0.3681]], "relaxed_in": "r²SCAN", "starting_structure": "a calculated one from the Materials Project"}, "ground_state": {"method": "r²SCAN", "program": "dft", "energy_above_hull_meV_per_atom": 0, "band_gap_eV": 2.58, "band_gap_with_spin_orbit_eV": 2.56, "magnetic_order": "none"}, "run_times": {"this_property": ["HSE06 single point with band energies, 2 runs (6 atoms): 7 s (32 k-points, bands at 1 k-point) and 8 s (108 k-points, bands at 3 k-points) on 16 vCPUs (AMD EPYC).", "HSE06+SOC single point with band energies (6 atoms, 32 k-points, bands at 1 k-point): 24 s on 16 vCPUs (AMD EPYC).", "Together these used 10 vCPU-minutes."]}}